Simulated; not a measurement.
{"formula": "VNi15Cu4", "space_group": "P4/mmm", "property": "relaxed structure and formation energy", "method": {"name": "r²SCAN", "program": "dft", "known_error": "On magnetic metals in our tests, it missed measured formation enthalpies by 0.08 eV per atom and volumes by 2% on average. Its competing phases and elements may have used any of our builds. Put on one zero, their energies agreed within 0.13 meV per atom in nine of ten, but about one magnetic run in fifty ended in another state."}, "notes": ["A learned potential took the relaxation's first steps, and DFT finished it. No distortion of lower symmetry was looked for, except any that an order of spins or orbitals brings, so the crystal may be unstable against one.", "The hull is built from a list of measured and predicted phases of these elements, in the same method. Most of those were relaxed by a learned potential and then loosely by DFT, which in a few left the potential's cell as it was.", "In our tests the cohesive energies of 22 transition metals missed by 0.4 eV per atom on average, and a compound carries its elements' errors in proportion.", "The states at the Fermi level are averaged over about 0.1 eV.", "A label such as Ni1 counts that element's sites, in the structure's order.", "The formation energy is relative to bcc V, ferromagnetic fcc Ni and fcc Cu.", "Our list of phases has no other structure of this formula, so none was compared.", "r²SCAN can give a metal moments that are too large, or that the real one lacks, and can choose the wrong order."], "caution": "Some of these results are doubtful; see the notes after them.", "values": {"formation_energy_eV_per_atom": -0.005, "energy_above_hull_meV_per_atom": 40, "cohesive_energy_eV_per_atom": 4.51, "band_gap_eV": 0.0, "states_at_fermi_level_per_eV_per_atom": 0.8, "unenhanced_sommerfeld_coefficient_mJ_per_K2_per_mol_of_atoms": 1.88, "density_g_per_cm3": 9.18, "volume_Å3_per_atom": 10.72, "magnetic_order": "ferromagnetic", "kind_of_order_is_decided_in_this_method": false, "net_moment_μB_per_formula_unit": 6.42, "dimensions_of_bonding": 3, "is_polar": false, "nearest_neighbours_Å": {"Ni–Ni": 2.46, "V–Ni": 2.46, "Ni–Cu": 2.47}, "neighbours": {"V": "12 Ni (8 at 2.46 and 4 at 2.48 Å) [cuboctahedron]", "Ni1": "8 Ni at 2.46 Å and 4 V at 2.48 Å [cuboctahedron]", "Ni2, Ni3, Ni4 and Ni6": "8 Ni at 2.47 to 2.49 Å and 4 Cu at 2.47 to 2.48 Å [cuboctahedron]", "Ni5": "2 V at 2.46 Å, 8 Ni (2 at 2.46, 4 at 2.48 and 2 at 2.49 Å) and 2 Cu at 2.49 Å [cuboctahedron]", "Cu1 and Cu2": "12 Ni at 2.47 to 2.49 Å [cuboctahedron]"}, "shortest_distances_of_other_pairs_Å": {"Cu–Cu": 3.48, "V–Cu": 3.5, "V–V": 3.51}, "lowest_mixture_of_other_formulas": [{"formula": "Ni", "share_of_atoms": 0.6}, {"formula": "VNi3", "space_group": "I4/mmm", "share_of_atoms": 0.2, "formation_energy_eV_per_atom": -0.223, "structure_is_from": "the Materials Project"}, {"formula": "Cu", "share_of_atoms": 0.2}], "energy_above_that_mixture_meV_per_atom": 40}, "structure": {"cell": {"a": 3.506, "c": 17.447}, "sites": [["V", "1a", 0, 0, 0], ["Ni", "1c", 0.5, 0.5, 0], ["Ni", "2e", 0, 0.5, 0.5], ["Ni", "2h", 0.5, 0.5, 0.2003], ["Ni", "2h", 0.5, 0.5, 0.4003], ["Ni", "4i", 0, 0.5, 0.0991], ["Ni", "4i", 0, 0.5, 0.3003], ["Cu", "2g", 0, 0, 0.2009], ["Cu", "2g", 0, 0, 0.4001]], "relaxed_in": "r²SCAN", "before_relaxation": {"source": "a calculated one from the Alexandria database", "space_group": "P4/mmm", "cell": {"a": 3.551, "c": 17.638}, "sites": [["V", "1a", 0, 0, 0], ["Ni", "1c", 0.5, 0.5, 0], ["Ni", "2e", 0, 0.5, 0.5], ["Ni", "2h", 0.5, 0.5, 0.2001], ["Ni", "2h", 0.5, 0.5, 0.4002], ["Ni", "4i", 0, 0.5, 0.0987], ["Ni", "4i", 0, 0.5, 0.3001], ["Cu", "2g", 0, 0, 0.2004], ["Cu", "2g", 0, 0, 0.3999]]}}, "notes_on_the_results": {"notes": ["The magnetic order is undecided, since the lowest states are too close to rank with confidence."]}, "run_times": {"relaxation_and_ground_state": ["The learned potential PET-OMat, first guess at the structure, which DFT may not use (20 atoms): 8 s on 4 vCPUs (Intel Xeon).", "r²SCAN single point (20 atoms, 50 k-points, spin-polarised): 2.8 min on 4 vCPUs (Intel Xeon).", "r²SCAN single point, 11 runs (40 atoms, spin-polarised, light settings): from 3.3 min (81 k-points) to 14 min (72 k-points) on 16 vCPUs, summing to 87 min.", "r²SCAN single point, 3 runs (40 atoms, spin-polarised, light settings): from 13 min (72 k-points) to 1.9 h (81 k-points) on 32 vCPUs (Intel Xeon), summing to 3.4 h.", "r²SCAN relaxation, 2 runs (20 atoms, spin-polarised, 5 steps): 41 s (256 k-points) and 7.0 min (1,024 k-points) on 16 vCPUs (Intel Xeon).", "r²SCAN single point, 25 runs (20 atoms, light settings): from 28 s (144 k-points) to 88 s (144 k-points, spin-polarised) on 4 vCPUs (Intel Xeon), summing to 23 min.", "r²SCAN single point, 13 runs (spin-polarised): from 23 s (20 atoms, 196 k-points, light settings) to 8.8 min (40 atoms, 81 k-points, light settings) on 16 vCPUs (Intel Xeon), summing to 40 min.", "r²SCAN single point, with its SCF unconverged (40 atoms, 81 k-points, spin-polarised, light settings): 13 min on 16 vCPUs (Intel Xeon).", "r²SCAN single point with band energies (20 atoms, 1,024 k-points, bands at 130 k-points, spin-polarised): 56 s on 16 vCPUs (AMD EPYC).", "Together these used 150 vCPU-hours."]}}